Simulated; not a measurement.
{"subject": "Diffusion of one Hf adatom at a close-packed step of Ag(100)", "series": ["Adatoms at a close-packed step of Ag(100), in which the adatom changes", "Hf adatoms at a close-packed step of metals' fcc (100) faces, in which the substrate's metal changes"], "substrate": "The cell has Ag₈₀ and one adatom, in 11.53 × 13.21 Å at 84°, and is 24.0 Å high. It was cut from the fcc crystal (a = 4.077 Å in r²SCAN+rVV10), with close-packed rows along x, and its lowest 40 atoms are held. The slab is the vicinal (9 1 1) face, whose straight steps have no kinks and lie only four or five rows apart. The clean slab was relaxed in each semilocal method, also from one random shake, which found nothing lower by over 0.02 eV. No other reconstruction was tried, whatever the real face does.", "method": {"r²SCAN+rVV10": "Plane-wave PAW in the DFT code, with a cutoff of 450 eV (the middle of a smooth one), 3 × 3 k-points centred on Γ, Gaussian smearing of 0.15 eV extrapolated to zero, and a dipole correction. Spin is collinear, with a free moment. Each site and saddle is converged to 0.03 eV/Å on DFT's own forces, and each saddle's DFT curvature along its path is negative or nearly zero, unless a doubt says otherwise. Forces had an SCF tolerance of 1e-6 eV an atom, which is looser than the default. Each energy had the default, and the program's search for lower electronic states.", "PBEsol": "Converged in the same way at its own lattice constant (-0.6%), with a cutoff of 420 eV. r²SCAN+rVV10's points didn't give its barriers, so it had a search of its own, from those paths.", "RPBE": "Converged in the same way at its own lattice constant (+3.3%), with a cutoff of 420 eV. r²SCAN+rVV10's points didn't give its barriers, so it had a search of its own, from those paths.", "search": "The learned potential PET-MAD-S v1.6.0, corrected to this case's 31 r²SCAN+rVV10 points, proposed the structures. From 19 unlike places it found 4 sites and traced 6 paths between sites, and 1 exchange with one surface atom, of which DFT followed the lowest if it came within about 0.6 eV of the hops. Every energy here is DFT's, but which sites a saddle joins, and the stability of each point in other directions, rest on that corrected potential.", "left_out": "The energies have no zero-point or thermal part, and no spin–orbit coupling. The cell is neutral, and the surface has no defects but those named."}, "known_errors": ["Against 5 measured barriers along steps, r²SCAN+rVV10's median error is 35% (0.27 eV), and against 10 measured Ehrlich–Schwoebel barriers it is 0.15 eV (120% of their mean size), with 0.68 eV the worst. PBEsol's are 39% and 136%, and RPBE's 30% and 98%. Always guessing the median measured value would err by 18% and 0.05 eV (44%), so both miss our marks. It was noticed afterwards that one measured descent probably counts from a trap at the step's brink. Counted so, r²SCAN+rVV10's median error falls to 0.10 eV (85%), which still misses. Real steps have kinks, at which descent can be easier. On flat faces, mostly of metals, r²SCAN+rVV10's barriers have a median error of 26% against 87 measurements, which misses our mark of 20%.", "Against 26 measured adsorption energies of metal atoms, nearly all on metals, r²SCAN+rVV10's median error is 26% (0.53 eV; always guessing the measured median gives 15%), and it binds too strongly in 21. That misses our mark of 10%.", "A harder search from other starts, begun on another potential, was made for 7 random cases of this sort (1 slower one had not ended, and may do worse). It changed none of 27 barriers by over 0.03 eV, and 1 more had a value in only one of the searches. Rearranged structures are only met by chance, and it met one over 0.1 eV below the usual search's lowest in none of those cases.", "In 4 random cases at steps, one more layer with a finer k-mesh and more vacuum changed barriers by a mean of 0.02 eV (4% of their mean size) and at most 0.05 eV, and adsorption energies by a mean of 0.01 eV (1% or less of their mean size) and at most 0.01 eV. It changed one case's Ehrlich–Schwoebel barriers by more, from +0.09 to -0.06 eV by a hop, and from -0.07 to -0.16 by exchange. Wider terraces weren't tried. "], "meanings": "An adsorption energy is from the clean slab and the free atom, and is negative where the atom binds. The terrace's hop runs along the step, between the first and second rows behind the edge's own. A barrier for descending counts from the lowest site at the brink, or from the terrace's if the brink has none. An Ehrlich–Schwoebel barrier is the descent's saddle less that of the terrace's hop. In an exchange the adatom takes the place of an atom of the edge, and pushes it out to the step's foot. Exchange on the terrace and along the foot isn't covered, though on some (100) faces it is the terrace's easier move.", "doubts": ["Some of these results are doubtful; see the notes after them."], "energies_eV": {"barrier for hopping on the terrace": {"r²SCAN+rVV10": 0.728}, "barrier for hopping along the step's foot": {"r²SCAN+rVV10": 0.442, "PBEsol": 0.525, "RPBE": 0.445}, "barrier for descending by a hop": {"r²SCAN+rVV10": 1.172, "PBEsol": 1.342, "RPBE": 1.052}, "Ehrlich–Schwoebel barrier, by a hop": {"r²SCAN+rVV10": 0.625}, "barrier for descending by exchange": {"r²SCAN+rVV10": 0.199, "PBEsol": 0.181, "RPBE": 0.096}, "Ehrlich–Schwoebel barrier, by exchange": {"r²SCAN+rVV10": -0.348}, "energy at the step's foot, from the terrace": {"r²SCAN+rVV10": -0.634, "PBEsol": -0.69}, "adsorption energy at the step's foot": {"r²SCAN+rVV10": -4.2, "PBEsol": -4.917, "RPBE": -3.351}, "adsorption energy in the rearranged structure": {"r²SCAN+rVV10": -4.772}}, "not_found": ["PBEsol has no barrier for hopping on the terrace, as it didn't converge on a saddle at the top of the path.", "RPBE has no barrier for hopping on the terrace, as its search found no stable site or no path for that."], "agreement_between_methods": ["The barrier for hopping along the step's foot spans 0.083 eV among these 3 methods, or 18% of their mean size.", "The adsorption energy at the step's foot spans 1.566 eV among these 3 methods, or 38% of their mean size.", "Of descent by a hop and descent by exchange, descent by exchange is lower in r²SCAN+rVV10, PBEsol and RPBE.", "They agree on the sign of each energy that more than one of them gives."], "sites_and_saddles_in_r²SCAN+rVV10": {"terrace site": {"nearest_neighbours_A": "2 Ag at 2.71, 2 Ag at 2.72", "distance_beyond_the_edge's_row_A": -4.28, "height_over_the_edge's_row_A": 1.78, "most_displaced_atom_of_the_slab": "Ag, by 0.11 Å", "adatom's_Bader_charge_e": 1.07, "adatom's_Hirshfeld_moment_muB": 0.64, "cell's_moment_muB": 0.93, "change_in_the_work_function_eV": -0.37, "atoms_around_the_adatom_A": "Hf 0.00 0.00 0.00; Ag -1.51 -1.21 -1.90; Ag 1.52 -1.21 -1.90; Ag 1.52 1.74 -1.44; Ag -1.52 1.74 -1.44; Ag 0.00 0.59 -3.65"}, "saddle on the terrace": {"energy_over_the_terrace_site_eV": 0.728, "nearest_neighbours_A": "1 Ag at 2.59, 1 Ag at 2.60", "distance_beyond_the_edge's_row_A": -4.27, "height_over_the_edge's_row_A": 1.89, "most_displaced_atom_of_the_slab": "Ag, by 0.32 Å", "adatom's_Bader_charge_e": 0.93, "adatom's_Hirshfeld_moment_muB": 1.14, "cell's_moment_muB": 1.39, "change_in_the_work_function_eV": -0.36, "adatom's_rough_share_of_the_motion_along_the_path": 0.91, "atoms_around_the_adatom_A": "Hf 0.00 0.00 0.00; Ag 0.00 -1.38 -2.19; Ag 0.00 1.99 -1.68; Ag -2.80 -1.12 -1.92; Ag 2.80 1.64 -1.49; Ag -2.80 1.67 -1.50; Ag 2.81 -1.15 -1.93; Ag -1.43 0.61 -3.79; Ag 1.43 0.60 -3.79"}, "site at the brink": {"energy_over_the_terrace_site_eV": 0.182, "nearest_neighbours_A": "1 Ag at 2.71, 1 Ag at 2.72, 2 Ag at 2.75", "distance_beyond_the_edge's_row_A": -1.44, "height_over_the_edge's_row_A": 1.78, "most_displaced_atom_of_the_slab": "Ag, by 0.11 Å", "adatom's_Bader_charge_e": 1.05, "adatom's_Hirshfeld_moment_muB": 0.62, "cell's_moment_muB": 1.0, "change_in_the_work_function_eV": -0.35, "atoms_around_the_adatom_A": "Hf 0.00 0.00 0.00; Ag 1.52 -1.21 -1.90; Ag -1.52 -1.21 -1.89; Ag 1.48 1.76 -1.50; Ag -1.49 1.76 -1.50; Ag 0.00 0.63 -3.67"}, "saddle of the descent by a hop": {"energy_over_the_terrace_site_eV": 1.353, "nearest_neighbours_A": "1 Ag at 2.64, 1 Ag at 2.65", "distance_beyond_the_edge's_row_A": 0.7, "height_over_the_edge's_row_A": 2.01, "most_displaced_atom_of_the_slab": "Ag, by 0.11 Å", "adatom's_Bader_charge_e": 0.77, "adatom's_Hirshfeld_moment_muB": 1.16, "cell's_moment_muB": 1.41, "change_in_the_work_function_eV": -0.42, "adatom's_rough_share_of_the_motion_along_the_path": 0.96, "atoms_around_the_adatom_A": "Hf 0.00 0.00 0.00; Ag 1.53 -0.39 -2.12; Ag -1.57 -0.40 -2.10; Ag -0.02 1.46 -3.65; Ag 1.43 -3.20 -2.45; Ag -1.46 -3.20 -2.45"}, "saddle of the descent by exchange": {"energy_over_the_terrace_site_eV": 0.38, "nearest_neighbours_A": "1 Ag at 2.63, 1 Ag at 2.67, 1 Ag at 2.74, 1 Ag at 2.78", "distance_beyond_the_edge's_row_A": -1.25, "height_over_the_edge's_row_A": 1.35, "most_displaced_atom_of_the_slab": "Ag, by 0.88 Å", "adatom's_Bader_charge_e": 1.18, "adatom's_Hirshfeld_moment_muB": 1.02, "cell's_moment_muB": 1.55, "change_in_the_work_function_eV": -0.2, "adatom's_rough_share_of_the_motion_along_the_path": 0.38, "atoms_around_the_adatom_A": "Hf 0.00 0.00 0.00; Ag -1.24 -1.73 -1.55; Ag -1.13 2.27 -0.84; Ag 1.94 1.58 -1.11; Ag 1.88 -1.42 -1.48; Ag 0.34 0.36 -3.12; Ag -2.45 0.38 -3.22"}, "site at the step's foot": {"energy_over_the_terrace_site_eV": -0.634, "nearest_neighbours_A": "1 Ag at 2.70, 1 Ag at 2.71, 1 Ag at 2.76, 1 Ag at 2.77, 1 Ag at 2.83", "distance_beyond_the_edge's_row_A": 2.87, "height_over_the_edge's_row_A": -0.17, "most_displaced_atom_of_the_slab": "Ag, by 0.12 Å", "adatom's_Bader_charge_e": 1.27, "adatom's_Hirshfeld_moment_muB": 0.0, "change_in_the_work_function_eV": -0.24, "atoms_around_the_adatom_A": "Hf 0.00 0.00 0.00; Ag 1.52 -1.05 -1.97; Ag -1.55 -1.04 -1.97; Ag 1.48 1.82 -1.46; Ag -1.49 1.82 -1.46; Ag -0.02 -2.81 -0.26; Ag -0.01 0.67 -3.73; Ag 2.84 -2.82 -0.25; Ag -2.87 -2.82 -0.25"}, "saddle along the step's foot": {"energy_over_the_terrace_site_eV": -0.193, "nearest_neighbours_A": "1 Ag at 2.61, 1 Ag at 2.75, 1 Ag at 2.87, 1 Ag at 2.88", "distance_beyond_the_edge's_row_A": 2.57, "height_over_the_edge's_row_A": 0.09, "most_displaced_atom_of_the_slab": "Ag, by 0.39 Å", "adatom's_Bader_charge_e": 1.12, "adatom's_Hirshfeld_moment_muB": 0.97, "cell's_moment_muB": 1.4, "change_in_the_work_function_eV": -0.17, "adatom's_rough_share_of_the_motion_along_the_path": 0.78, "atoms_around_the_adatom_A": "Hf 0.00 0.00 0.00; Ag -0.02 -0.78 -2.49; Ag -0.01 2.15 -1.72; Ag 1.40 -2.47 -0.42; Ag -1.43 -2.46 -0.42; Ag 2.81 -0.63 -2.00; Ag -2.84 -0.62 -2.00; Ag 2.83 2.15 -1.67; Ag -2.85 2.16 -1.67"}, "rearranged structure": {"energy_over_the_terrace_site_eV": -1.206, "nearest_neighbours_A": "2 Ag at 2.80, 1 Ag at 2.85, 2 Ag at 2.87, 2 Ag at 2.88, 1 Ag at 2.89", "distance_beyond_the_edge's_row_A": -0.01, "height_over_the_edge's_row_A": -0.03, "most_displaced_atom_of_the_slab": "Ag, by 2.86 Å, with its neighbours 1 Ag at 2.76, 1 Ag at 2.77, 1 Ag at 2.84, 1 Ag at 2.85, 1 Hf at 2.87 Å", "adatom's_Bader_charge_e": 1.46, "adatom's_Hirshfeld_moment_muB": 0.0, "change_in_the_work_function_eV": 0.02, "atoms_around_the_adatom_A": "Hf 0.00 0.00 0.00; Ag 1.45 -1.06 -2.15; Ag -1.45 -1.05 -2.15; Ag 0.00 -2.83 -0.35; Ag 0.00 2.83 0.46; Ag 1.50 1.83 -1.63; Ag -1.51 1.84 -1.62; Ag 2.88 0.04 0.06; Ag -2.89 0.04 0.05; Ag 0.00 0.73 -3.86; Ag 2.84 -2.77 -0.32; Ag -2.85 -2.78 -0.32"}}, "clean_surface": {"work_function_eV": {"r²SCAN+rVV10": 4.22, "PBEsol": 4.33, "RPBE": 3.98}}, "free_atom": {"moment_muB": {"r²SCAN+rVV10": 2.0, "PBEsol": 2.0, "RPBE": 2.0}}, "notes_on_the_results": {"doubts": ["The search met a structure in which the atom has gone beneath the surface, or displaced or reacted with its atoms, and which is 0.57 eV lower in r²SCAN+rVV10, 0.56 eV lower in PBEsol and 1.19 eV lower in RPBE. So any barriers are those of a metastable adatom. In r²SCAN+rVV10 that structure is the exchange's end.", "In RPBE a path between sites leads down into a rearranged structure, on the corrected potential. It wasn't counted as a hop, so the atom may well sink or react before it hops, and no rates are given."]}, "run_times": ["r²SCAN+rVV10 relaxation of a bulk metal in the DFT code (1 atoms): 8 s on 8 vCPUs (AMD EPYC).", "r²SCAN+rVV10 relaxation of a clean slab (80 atoms): 482 s on 16 vCPUs (AMD EPYC).", "search for sites and paths on the learned potential PET-MAD-S v1.6.0 (81 atoms): 431 s on 8 vCPUs (Intel Xeon).", "r²SCAN+rVV10 single points that steer the search in the DFT code, 7 runs (81 atoms): 22 to 34 s each on one H100.", "search for sites and paths on the learned potential PET-MAD-S v1.6.0, corrected to the DFT points so far, 10 runs (81 atoms): 127 to 1,346 s each on 8 vCPUs (AMD EPYC, Intel Xeon).", "r²SCAN+rVV10 points that settle a minimum, and its search for lower states, in the DFT code, 4 runs (81 atoms): 38 to 79 s each on one H100.", "r²SCAN+rVV10 points that settle a saddle, and its search for lower states, in the DFT code, 4 runs (81 atoms): 55 to 98 s each on one H100.", "r²SCAN+rVV10 single point of a clean slab, with the search for lower states, in the DFT code (80 atoms): 451 s on 16 vCPUs (AMD EPYC).", "r²SCAN+rVV10 states of a free atom in the DFT code (1 atoms): 61 s on 8 vCPUs (AMD EPYC).", "r²SCAN+rVV10 single points for the adatom's vibrations in the DFT code, 6 runs (81 atoms): 29 to 79 s each on one H100.", "PBEsol relaxation of a bulk metal in the DFT code (1 atoms): 8 s on 8 vCPUs (AMD EPYC).", "PBEsol relaxation of a clean slab, 2 runs (80 atoms): 33 to 220 s each on 16 vCPUs (AMD EPYC).", "PBEsol single point of a clean slab, with the search for lower states, in the DFT code (80 atoms): 230 s on 16 vCPUs (AMD EPYC).", "PBEsol states of a free atom in the DFT code (1 atoms): 22 s on 8 vCPUs (AMD EPYC).", "PBEsol points that settle a minimum, and its search for lower states, in the DFT code, 4 runs (81 atoms): 37 to 54 s each on one H100.", "PBEsol points that settle a saddle, and its search for lower states, in the DFT code, 6 runs (81 atoms): 35 to 61 s each on one H100.", "PBEsol single points that steer the search in the DFT code, 2 runs (81 atoms): 11 to 18 s each on one H100.", "RPBE relaxation of a bulk metal in the DFT code (1 atoms): 8 s on 8 vCPUs (AMD EPYC).", "RPBE relaxation of a clean slab, 2 runs (80 atoms): 33 to 305 s each on 16 vCPUs (AMD EPYC).", "RPBE single point of a clean slab, with the search for lower states, in the DFT code (80 atoms): 247 s on 16 vCPUs (AMD EPYC).", "RPBE states of a free atom in the DFT code (1 atoms): 27 s on 8 vCPUs (AMD EPYC).", "RPBE points that settle a minimum, and its search for lower states, in the DFT code, 4 runs (81 atoms): 34 to 47 s each on one H100.", "RPBE points that settle a saddle, and its search for lower states, in the DFT code, 5 runs (81 atoms): 39 to 59 s each on one H100.", "RPBE single points that steer the search in the DFT code, 3 runs (81 atoms): 19 to 24 s each on one H100."]}